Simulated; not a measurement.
{"formula": "Cu2InGaSe4", "space_group": "I-42m", "property": "lattice thermal conductivity", "of": {"temperature_K": 600}, "method": {"name": "the phonons' Boltzmann equation with three-phonon, four-phonon and isotope scattering, and wave-like tunnelling between branches, on forces from r²SCAN", "program": "The DFT code, phono3py 4.13 and FourPhonon 1.3, with our own scripts for the force constants", "known_error": "In our tests near 300 K, some in PBEsol, crystals that were too anharmonic for this method or had imaginary modes came out at 0.3 to 4 times the measured value."}, "notes": ["In and Ga are ordered here on sites with like surroundings, over which a real sample may mix them at random. The conductivity is the ordered model's. Scattering by disorder is left out, so the disordered alloy's may be several times lower, above all where it mixes unlike masses.", "Wavevectors q are in the reciprocal axes of the conventional cell.", "The remaining notes are on the crystal's structure and ground state.", "r²SCAN puts Cu's and Ag's filled d levels too high, so such a compound's gap is typically 0.6 to 1.1 eV too narrow, and can close."], "caution": "Some of these results are doubtful; see the notes after them.", "values": {"conductivity_W_per_m_K": null}, "structure": {"cell": {"a": 5.708, "c": 11.356}, "sites": [["Cu", "4d", 0, 0.5, 0.25], ["In", "2a", 0, 0, 0], ["Ga", "2b", 0, 0, 0.5], ["Se", "8i", 0.2359, 0.2359, 0.3658]], "relaxed_in": "r²SCAN", "starting_structure": "a calculated one from the Alexandria database"}, "ground_state": {"method": "r²SCAN", "program": "dft", "energy_above_hull_meV_per_atom": 5, "magnetic_order": "none"}, "notes_on_the_results": {"notes": ["The conductivity isn't settled, since in displacements as large as thermal motion's at 600 K the cubic forces are 30.6% of the harmonic ones, and we trust force constants of the lattice at rest only up to 30%. Its phonons' widths are on average 6.8% of their frequencies. The fitted force constants give no imaginary phonon.", "The solution itself came to 3.04 W/(m K), as a mean over directions. That and the figures below may be far off, and count as no values. In our tests, crystals that were too anharmonic mostly came out at 0.4 to 0.9 times their measured conductivities, but CuI at 4 times. The force constants were fitted to the forces in 140 randomly displaced supercells, without the long-range forces of Born charges, for which the crystal's gap in r²SCAN is too narrow.", "By direction, the solution came to 3.15 W/(m K) in the plane of a and b, and 2.82 along c.", "The heat capacity is 1.77 MJ/(m³ K). In displacements as large as classical thermal motion's, the cubic forces are 31% of the harmonic ones. The strongest bonds set that figure, which says little of a loosely held atom. Over all the modes, most of which carry little heat, the phonons' widths are on average 6.8% of their frequencies, and would be 4.4% without four-phonon scattering. Four-phonon collisions make 25% of the scattering of those that carry the heat.", "Half of the heat is carried by phonons below 27 cm⁻¹, and nine tenths below 70, in a spectrum that reaches 264 and whose widest gap runs from 159 to 173. Half is carried by free paths of over 93 nm, in modes that hold 0.34% of the heat capacity. Half is carried by phonons that are faster than 2.3 km/s, and half by those that live longer than 36 ps. These medians follow whichever modes still carry the heat, so more scattering can raise them.", "By frequency, 26% of the heat is carried below 20 cm⁻¹, and from there, in steps of 10 cm⁻¹, the shares are 30, 18, 9, 5, 3, 3, 1 and 2%, with 4% above 100. By branch, counted from the lowest at each wavevector, the first 6 carry 34, 29, 23, 1, 1 and 3%, and the other 18 together 9%.", "These are the 8 modes with the largest shares of the heat on this mesh of 1,210 wavevectors, each with its number of equivalent wavevectors, its frequency, speed and lifetime, and their joint share: branch 3 at q = (1/11, 0, 0), ×4, 21 cm⁻¹, 3.9 km/s, 98 ps, 6.9%; branch 2 at q = (1/11, 0, 0), ×4, 14 cm⁻¹, 2.5 km/s, 160 ps, 4.7%; branch 1 at q = (1/11, 0, 0), ×4, 13 cm⁻¹, 2.5 km/s, 160 ps, 4.5%; branch 3 at q = (0, 0, 1/5), ×2, 23 cm⁻¹, 3.9 km/s, 96 ps, 3.7%; branch 3 at q = (1/11, 0, 1/5), ×8, 34 cm⁻¹, 4.1 km/s, 26 ps, 3.7%; branch 2 at q = (1/11, 0, 1/5), ×8, 20 cm⁻¹, 2.5 km/s, 70 ps, 3.5%; branch 1 at q = (1/11, 0, 1/5), ×8, 14 cm⁻¹, 1.7 km/s, 150 ps, 3.5%; branch 1 at q = (0, 0, 1/5), ×2, 15 cm⁻¹, 2.4 km/s, 150 ps, 2.3%. The modes nearest Γ also stand for the longer waves that the mesh misses, so their shares, and those of the lowest frequencies, depend on the mesh. The four-phonon rates are sampled at random, so the lifetime and share of a mode that is scattered mostly that way can be far off.", "It would be 34% higher without four-phonon scattering, the same with one isotope of each element, and 1% lower by relaxation times, which treat every collision as resisting the flow. Tunnelling between modes gives 6% of it, or 0.17 W/(m K), which is left out of the shares of the heat above. Our own correction for the longest sound waves, which phono3py's mesh samples poorly, gives 17% of the conductivity. In grains of 100 nm, whose walls scatter every phonon, it is 1.64 W/(m K), or 54% as much. That includes 0.17 W/(m K) of tunnelling, which was calculated again with the walls' scattering added to the modes' widths. Of the heat in those grains, tunnelling aside, half is carried below 38 cm⁻¹ and nine tenths below 96, and the lowest three branches carry 74%. With tunnelling, the conductivity within such a grain is 1.77 W/(m K) along a, 1.77 along b and 1.38 along c. Tunnelling isn't calculated again for the mean values without four-phonon scattering and with one isotope of each element, but is held at 0.17 W/(m K).", "By the fitted force constants, the lowest optical mode at Γ is 57 cm⁻¹, moving the atoms mostly perpendicular to c, with 35% of its kinetic energy on Se, 33% on Cu and 27% on In; and the lowest mode of the waves that double the cell, at q = (1/2, 1/2, 0), is 45 cm⁻¹, moving the atoms mostly perpendicular to c, with 54% of its kinetic energy on Cu and 46% on Se. A mode can be low because its atoms are heavy, so these shares needn't show which atom is held most loosely.", "At 600 K its phonons are strongly damped. Heat then also shifts their frequencies, which is left out, and can change the value by a third or more.", "A separate calculation of its harmonic spectrum, by frozen waves, found no imaginary mode at its own wavevectors."]}, "run_times": {"this_property": ["Drawing of randomly displaced supercells: 1 s on 4 vCPUs (AMD EPYC).", "r²SCAN single point, 144 runs: from 19 s (24 atoms, 32 k-points) to 77 s (40 atoms, 60 k-points) on 16 vCPUs (AMD EPYC), summing to 81 min.", "phono3py and FourPhonon, phonon Boltzmann transport with three-phonon scattering and randomly sampled four-phonon processes, after a fit of force constants to given forces (8 atoms, 1,210 three-phonon q-points): 4.3 min on 16 vCPUs (AMD EPYC).", "Together these used 23 vCPU-hours."]}}